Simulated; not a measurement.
{"material": "amorphous SiO₂/largely crystalline HfO₂ with an oxide layer of 75% Nd and 25% Dy", "family": "dipole layers between amorphous silica and largely crystalline hafnia", "design": {"dopant": "Dy", "codopant": "Nd", "share": 75}, "added_cations_1e14_per_cm2": {"Dy": 1.81, "Nd": 5.44}, "method": "Learned potentials made this structure. NEP89 quenched the two films, and PET-MAD relaxed them, and then, with every mass set to 25 u, melted the middle of the stack at 5000 K, held it at 3200 K for 4.5 ps, cooled it to 1400 K in 9 ps and then to 100 K, and relaxed it. r²SCAN in our DFT code at 500 eV (PAW, Γ point, dipole correction) then relaxed it for up to 12 steps, towards 0.12 eV/Å. Atoms tagged 0 stayed where the potentials put them, and those tagged 2 moved as one body. The undoped stacks' and crystalline oxides' values were calculated beforehand in our DFT code, with the same PAW files. A threshold shift is the vacuum step of a blank, which is the same stack with a layer of HfO₂, less this stack's. The learned potential is poor for open 4f shells, so it melted Y in place of Dy, and only the DFT relaxation tells the two apart. There Dy is trivalent, with its 4f electrons held in the core, so their levels are left out of the gap. The learned potential is poor for open 4f shells, so it melted La in place of Nd, and only the DFT relaxation tells the two apart. There Nd is trivalent, with its 4f electrons held in the core, so their levels are left out of the gap.", "check_against_measurements": "This method missed its check: for six elements, differences between mean shifts were 0.32 V off, where 0.25 was allowed and predicting no change gives 0.44. That supports a large change's direction, and not its size. The other quantities are unchecked. Measured with Dy alone, in other stacks: about −0.25 V from a 1 nm cap, of which an unknown share reached the interface (Van Elshocht et al., Journal of Vacuum Science and Technology B 27, 209, 2009). No measured shift was compared for Nd.", "limits": "There is no silicon channel, gate metal or fixed charge, and the layer was put at the interface by hand. The potentials have no explicit long-range electrostatics. PET-MAD's energies favour large dipoles more than r²SCAN's do, so it probably exaggerates differences between layers. The slab's free faces can set its gap. The melt's height is fixed by an assumed volume for each oxide, which the added thickness mostly repeats.", "note": "This is one small glass. Its step scatters from glass to glass by 0.6 to 1.2 V, depending on the layer, so only the mean of many is a prediction. A state's shares are as our DFT code divides it among the atoms, and another division would give other shares.", "caution": "Some of these results are doubtful; see the notes after them.", "zero_of_the_shifts": "The blank only adds HfO₂ to HfO₂, which should shift nothing, yet its vacuum step lies 0.26 ± 0.05 V from that of the stack with no layer, for an unknown cause. So the zero of these shifts is unsure by about that much, and those from the blank were mostly more negative than the measured ones.", "threshold_shift_of_all_cells_V": {"mean": -0.584, "standard_error": 0.072, "cells": 128, "mean_from_the_stack_with_no_layer": -0.319}, "r2SCAN": {"vacuum_step_hafnia_less_silica_eV": 0.739, "slab_gap_eV": 3.36, "highest_filled_state_shares": {"Si": 0.0, "O": 0.95, "Hf": 0.04, "Nd": 0.0, "Dy": 0.0}, "lowest_empty_state_shares": {"Si": 0.22, "O": 0.7, "Hf": 0.0, "Nd": 0.06, "Dy": 0.02}, "threshold_shift_V": -2.821, "largest_force_left_eV_per_angstrom": 0.115, "dopants": {"Dy": {"effective_coordination_number": 3.9, "oxygen_bond_angstrom": 2.185, "share_of_its_oxygens_on_Si": 0.43, "share_of_its_oxygens_on_Hf": 0.43}, "Nd": {"effective_coordination_number": 5.11, "oxygen_bond_angstrom": 2.372, "share_of_its_oxygens_on_Si": 0.32, "share_of_its_oxygens_on_Hf": 0.6}}, "Si_O_Si_bridges": 42, "oxygens_on_one_Si": 12, "O_O_bonds": 0}, "structure_from_the_learned_potentials": {"cell_angstrom": [10.5, 10.5, 29.0], "elements": "Si Si Si O O Si O Si O O O O O Si O Si O Si O O O Si O O Si O O O O O Si Si Si O Si Si O Si O O O O Si O Si O O O O O Si Si O O O Si Si O O O Si O O Si O O O O O O O O Hf O O O Hf O O O O O O O O O O O Hf Hf O O O O Hf O Hf Hf Hf Hf Hf O O O O Hf O Hf O Hf Hf O O O O Hf O O Hf O Hf Hf Hf O O Hf Hf O Hf Hf O O O O Hf O O O O O O O O O O Nd O O Dy Nd O O Nd O O Nd O O O O Nd Dy O Nd", "tags": "10000010011110101010001000001111110011000001101000111111111011110110100012221221221222211111122111212121121212221121112221122111221221211122122111111111111111111111", "positions_angstrom": [[5.717, 3.881, 11.809], [4.351, 6.326, 8.641], [2.448, 8.462, 7.792], [2.838, 4.144, 5.952], [7.627, 9.33, 5.094], [5.653, 1.527, 7.542], [5.25, 0.699, 8.825], [7.677, 0.293, 5.789], [6.146, 0.677, 6.222], [7.782, 5.637, 14.373], [5.458, 5.455, 12.169], [3.948, 6.411, 10.197], [4.371, 3.314, 10.987], [7.079, 5.138, 5.895], [7.112, 9.535, 10.7], [1.261, 4.443, 6.202], [1.703, 3.732, 10.222], [0.442, 7.311, 6.143], [4.335, 9.598, 10.558], [1.574, 8.473, 6.409], [0.241, 3.421, 5.401], [9.214, 2.897, 5.717], [8.98, 5.526, 12.002], [8.537, 1.519, 5.058], [8.112, 7.9, 5.725], [5.745, 7.101, 8.483], [7.882, 7.853, 7.345], [10.353, 6.924, 7.594], [9.602, 4.053, 9.92], [9.382, 10.272, 11.897], [0.075, 7.568, 9.105], [8.684, 9.897, 10.44], [8.371, 4.965, 10.627], [0.483, 6.177, 9.883], [7.291, 6.694, 8.335], [4.309, 4.074, 6.631], [1.496, 10.231, 15.88], [5.659, 9.467, 11.532], [3.362, 9.729, 8.14], [4.557, 2.524, 6.943], [8.149, 4.062, 5.333], [8.451, 0.153, 7.207], [8.473, 1.536, 8.075], [9.463, 8.606, 9.753], [3.888, 0.097, 9.383], [7.405, 5.312, 7.486], [1.413, 8.466, 9.046], [3.285, 7.091, 7.707], [7.002, 2.208, 8.145], [9.685, 7.836, 5.29], [4.397, 6.641, 11.734], [9.125, 5.143, 13.607], [7.996, 6.283, 9.732], [2.214, 2.123, 12.134], [0.035, 5.695, 14.201], [9.555, 10.109, 13.617], [0.807, 8.826, 15.506], [8.903, 0.855, 9.585], [0.098, 8.939, 14.002], [4.376, 4.826, 8.065], [2.873, 2.66, 10.777], [7.096, 3.962, 10.869], [5.892, 3.09, 13.177], [0.599, 4.622, 9.384], [0.984, 4.418, 7.822], [2.942, 1.367, 9.763], [1.796, 7.504, 15.56], [9.368, 2.627, 7.315], [8.144, 9.874, 14.335], [7.318, 6.586, 5.16], [1.026, 5.926, 5.564], [5.529, 4.662, 5.705], [1.188, 10.082, 19.846], [3.799, 6.429, 22.119], [6.286, 1.183, 23.878], [3.799, 9.928, 22.121], [6.404, 3.002, 19.771], [6.328, 6.429, 21.922], [1.081, 6.425, 21.943], [7.829, 9.71, 17.918], [6.285, 4.68, 23.876], [3.486, 1.175, 23.939], [0.0, 6.307, 18.322], [8.726, 8.177, 23.942], [1.04, 4.676, 23.899], [6.286, 8.185, 23.872], [9.055, 2.922, 22.127], [7.74, 3.087, 18.119], [6.475, 9.847, 19.746], [0.175, 6.095, 16.258], [8.055, 6.478, 18.282], [0.192, 8.168, 20.172], [6.002, 1.302, 15.558], [6.328, 9.936, 21.918], [2.337, 6.426, 23.522], [4.515, 5.75, 15.432], [1.331, 6.229, 19.856], [9.042, 4.658, 18.629], [10.173, 1.174, 22.422], [9.009, 1.189, 18.451], [7.578, 9.927, 23.506], [2.714, 9.823, 18.601], [1.082, 9.927, 21.941], [5.896, 8.614, 15.635], [10.378, 4.603, 20.266], [2.337, 2.925, 23.522], [7.632, 4.687, 20.058], [10.17, 4.674, 22.424], [5.061, 2.746, 18.265], [7.578, 6.427, 23.509], [2.337, 9.926, 23.523], [9.055, 9.925, 22.125], [7.592, 1.138, 19.838], [5.135, 1.128, 20.316], [6.33, 2.925, 21.919], [1.251, 2.841, 19.77], [2.371, 4.496, 19.764], [2.433, 1.242, 20.235], [7.578, 2.923, 23.508], [3.486, 8.176, 23.938], [4.917, 4.679, 22.403], [7.071, 10.203, 16.037], [6.488, 6.478, 19.743], [1.083, 2.92, 21.94], [3.801, 2.928, 22.123], [9.231, 8.182, 18.549], [3.856, 1.088, 18.737], [5.168, 4.698, 20.227], [4.916, 8.18, 22.4], [4.918, 1.178, 22.402], [2.7, 3.042, 14.712], [1.042, 8.178, 23.899], [8.724, 4.673, 23.94], [7.809, 8.277, 20.018], [10.171, 8.177, 22.424], [2.412, 2.34, 17.925], [10.328, 2.811, 18.272], [2.693, 6.89, 18.675], [1.042, 1.178, 23.899], [8.728, 1.173, 23.941], [10.295, 10.064, 18.399], [9.056, 6.426, 22.13], [3.484, 4.678, 23.937], [5.298, 10.217, 18.044], [10.061, 8.165, 16.466], [10.363, 2.255, 12.057], [5.23, 8.228, 20.234], [5.452, 7.898, 12.072], [2.64, 5.325, 14.485], [1.006, 2.14, 16.056], [5.377, 6.476, 18.1], [1.709, 4.902, 16.459], [4.328, 1.539, 13.962], [3.219, 6.602, 12.769], [10.274, 1.043, 13.885], [7.552, 3.175, 15.675], [9.186, 3.503, 13.639], [10.369, 1.204, 20.287], [5.502, 0.019, 12.687], [9.309, 4.63, 16.518], [4.017, 8.244, 17.399], [5.976, 6.859, 14.408], [8.677, 1.251, 16.418], [3.832, 4.734, 17.926]]}, "structure_after_r2SCAN": {"cell_angstrom": [10.5, 10.5, 29.0], "elements": "Si Si Si O O Si O Si O O O O O Si O Si O Si O O O Si O O Si O O O O O Si Si Si O Si Si O Si O O O O Si O Si O O O O O Si Si O O O Si Si O O O Si O O Si O O O O O O O O Hf O O O Hf O O O O O O O O O O O Hf Hf O O O O Hf O Hf Hf Hf Hf Hf O O O O Hf O Hf O Hf Hf O O O O Hf O O Hf O Hf Hf Hf O O Hf Hf O Hf Hf O O O O Hf O O O O O O O O O O Nd O O Dy Nd O O Nd O O Nd O O O O Nd Dy O Nd", "tags": "10000010011110101010001000001111110011000001101000111111111011110110100012221221221222211111122111212121121212221121112221122111221221211122122111111111111111111111", "positions_angstrom": [[5.754, 3.842, 11.711], [4.351, 6.326, 8.641], [2.448, 8.462, 7.792], [2.838, 4.144, 5.952], [7.627, 9.33, 5.094], [5.653, 1.527, 7.542], [5.282, 0.66, 8.801], [7.677, 0.293, 5.789], [6.146, 0.677, 6.222], [7.812, 5.462, 14.266], [5.531, 5.42, 12.054], [3.929, 6.402, 10.185], [4.378, 3.288, 10.928], [7.079, 5.138, 5.895], [7.116, 9.555, 10.571], [1.261, 4.443, 6.202], [1.738, 3.745, 10.185], [0.442, 7.311, 6.143], [4.336, 9.594, 10.532], [1.574, 8.473, 6.409], [0.241, 3.421, 5.401], [9.214, 2.897, 5.717], [8.95, 5.546, 11.922], [8.537, 1.519, 5.058], [8.112, 7.9, 5.725], [5.745, 7.101, 8.483], [7.882, 7.853, 7.345], [10.353, 6.924, 7.594], [9.622, 4.027, 9.881], [9.405, 10.246, 11.807], [0.084, 7.555, 9.108], [8.69, 9.888, 10.377], [8.374, 4.93, 10.573], [0.498, 6.168, 9.877], [7.291, 6.694, 8.335], [4.309, 4.074, 6.631], [1.588, 10.175, 15.641], [5.7, 9.448, 11.459], [3.362, 9.729, 8.14], [4.557, 2.524, 6.943], [8.149, 4.062, 5.333], [8.451, 0.153, 7.207], [8.473, 1.536, 8.075], [9.46, 8.599, 9.695], [3.905, 0.096, 9.366], [7.405, 5.312, 7.486], [1.418, 8.456, 9.042], [3.285, 7.091, 7.707], [7.002, 2.208, 8.145], [9.685, 7.836, 5.29], [4.484, 6.64, 11.692], [9.174, 5.053, 13.48], [8.022, 6.271, 9.698], [2.201, 2.022, 12.006], [0.103, 5.618, 13.995], [9.587, 10.01, 13.524], [0.928, 8.747, 15.293], [8.941, 0.87, 9.558], [0.19, 8.865, 13.794], [4.376, 4.826, 8.065], [2.881, 2.641, 10.707], [7.107, 3.909, 10.743], [5.936, 3.042, 13.067], [0.61, 4.616, 9.388], [0.984, 4.418, 7.822], [2.973, 1.394, 9.642], [1.928, 7.443, 15.358], [9.368, 2.627, 7.315], [8.169, 9.713, 14.186], [7.318, 6.586, 5.16], [1.026, 5.926, 5.564], [5.529, 4.662, 5.705], [1.251, 9.996, 19.556], [3.844, 6.341, 21.815], [6.331, 1.095, 23.574], [3.844, 9.841, 21.817], [6.445, 2.922, 19.471], [6.373, 6.342, 21.618], [1.126, 6.337, 21.639], [7.893, 9.624, 17.671], [6.33, 4.592, 23.572], [3.532, 1.087, 23.635], [0.043, 6.224, 18.071], [8.771, 8.089, 23.638], [1.086, 4.588, 23.595], [6.331, 8.098, 23.568], [9.1, 2.834, 21.823], [7.782, 3.013, 17.822], [6.537, 9.764, 19.466], [0.278, 6.024, 16.045], [8.117, 6.399, 17.994], [0.258, 8.085, 19.877], [6.023, 1.257, 15.365], [6.373, 9.848, 21.614], [2.383, 6.338, 23.218], [4.606, 5.423, 15.288], [1.391, 6.124, 19.582], [9.096, 4.571, 18.343], [10.218, 1.086, 22.118], [9.065, 1.094, 18.181], [7.624, 9.839, 23.202], [2.795, 9.73, 18.338], [1.128, 9.839, 21.637], [5.876, 8.503, 15.45], [10.426, 4.494, 19.961], [2.382, 2.837, 23.218], [7.686, 4.599, 19.766], [10.215, 4.586, 22.12], [5.102, 2.673, 17.983], [7.624, 6.339, 23.205], [2.382, 9.838, 23.219], [9.1, 9.837, 21.821], [7.64, 1.069, 19.546], [5.188, 1.025, 20.007], [6.375, 2.837, 21.615], [1.302, 2.745, 19.476], [2.416, 4.392, 19.491], [2.492, 1.155, 19.949], [7.623, 2.835, 23.204], [3.531, 8.088, 23.634], [4.962, 4.591, 22.099], [7.022, 10.112, 15.866], [6.548, 6.385, 19.441], [1.128, 2.832, 21.636], [3.846, 2.84, 21.819], [9.3, 8.095, 18.297], [3.907, 1.009, 18.447], [5.214, 4.627, 19.91], [4.961, 8.092, 22.096], [4.963, 1.091, 22.098], [2.685, 2.915, 14.513], [1.087, 8.09, 23.595], [8.77, 4.585, 23.636], [7.876, 8.194, 19.752], [10.216, 8.089, 22.12], [2.461, 2.236, 17.643], [10.383, 2.702, 17.956], [2.766, 6.786, 18.435], [1.087, 1.09, 23.595], [8.773, 1.085, 23.637], [10.364, 9.983, 18.107], [9.101, 6.338, 21.826], [3.53, 4.59, 23.633], [5.39, 10.155, 17.705], [10.172, 8.084, 16.222], [10.376, 2.08, 11.949], [5.274, 8.16, 19.878], [5.573, 7.866, 11.923], [2.719, 5.146, 14.342], [1.029, 2.001, 15.855], [5.455, 6.377, 17.792], [1.819, 4.854, 16.29], [4.395, 1.524, 13.84], [3.397, 6.632, 12.814], [10.286, 0.952, 13.801], [7.633, 3.064, 15.456], [9.243, 3.416, 13.407], [10.416, 1.118, 19.982], [5.568, -0.002, 12.607], [9.417, 4.524, 16.243], [4.105, 8.165, 17.243], [5.999, 6.667, 14.352], [8.711, 1.157, 16.146], [3.886, 4.658, 17.723]]}, "notes_on_the_results": {"known_limit": "Where our DFT code holds a lanthanide's 4f shell in the core, it uses pslibrary's PAW files with an added f projector. That projector was set by agreement with VASP, so a repeat in VASP isn't wholly independent. "}, "run_times": ["melt and quench of 2 cells with the learned potential PET-MAD, 64 runs (164 atoms): 2,217 to 6,336 s each on 4 vCPUs (AMD EPYC, Intel Xeon).", "r²SCAN relaxation in our DFT code, 128 runs (164 atoms): 153 to 1,060 s each on 16 vCPUs (AMD EPYC, Intel Xeon).", "HSE06 single point in our DFT code, 4 runs (164 atoms): 430 to 1,171 s each on 16 vCPUs (AMD EPYC, Intel Xeon)."]}